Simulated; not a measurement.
{"formula": "Sn2BiSb2", "space_group": "R-3m", "property": "Bader charges", "method": {"name": "r²SCAN+rVV10, with Bader's analysis of the density", "program": "our DFT code", "known_error": "In our tests on over 100 crystals, our DFT code's and VASP's mean charges of an element differed by 0.01 e in the median, and by about 0.3 e at most, in perchlorates, where our DFT code's match a calculation with all the electrons."}, "notes": ["A Bader charge is not an oxidation state: in a salt it's usually smaller, and in an alloy it also counts how the atoms share the space.", "Our own script averages the atoms' charges, and gives any maximum of the density on a bond between two like atoms of a non-metal or metalloid to those atoms.", "Electrons between the atoms, as in an electride, count as an atom's unless the density has a maximum there.", "The values leave out spin–orbit coupling."], "structure": {"cell": {"a": 4.332, "c": 27.386}, "sites": [["Sn", "6c", 0, 0, 0.2009], ["Bi", "3a", 0, 0, 0], ["Sb", "6c", 0, 0, 0.4044]], "relaxed_in": "r²SCAN+rVV10", "starting_structure": "a calculated one from the Alexandria database"}, "values": {"mean_charges_e": {"Sn": 0.19, "Bi": 0.27, "Sb": -0.33}, "mean_basin_volumes_Å3": {"Sn": 27.4, "Bi": 30.2, "Sb": 31.7}}, "ground_state": {"method": "r²SCAN+rVV10", "program": "our DFT code", "energy_above_hull_meV_per_atom": 44, "magnetic_order": "none"}, "run_times": {"this_property": ["Our DFT code, r²SCAN+rVV10 single point with Bader charges (5 atoms, 722 k-points): 19 s on 4 vCPUs (AMD EPYC)."]}}